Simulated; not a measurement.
{"reaction": "InMe3(NH3) → InMe3 + NH3", "what": "Loss of NH3 from amminetrimethylindium as a neutral molecule, in the gas", "ligands": {"Me": "methyl", "NH3": "ammine"}, "about": "Each species is calculated as one uncharged molecule in vacuum, in its lowest form found, whatever its form in a real solid, liquid or vapour. Molecules are chosen to fill series, and some have never been made.", "series": ["Loss of NH3 from MMe3(NH3) as a neutral molecule, in the gas", "Loss of L from InMe3L as a neutral molecule, in the gas", "Loss of NH3 from In(NH3)Z3 as a neutral molecule, in the gas"], "method": {"program": "Our DFT code, in Gaussian basis sets, with all electrons and scalar relativity (X2C).", "structures": "Shapes, conformers and spins were searched with the learned potential OrbMol-v2. The lowest few of each spin were then relaxed in PBE0-D3(BJ), which also gave the harmonic vibrations. That used x2c-TZVPPall on C and H, and the energies' basis on other atoms.", "energies": "Single points on those structures, each with a search for lower electronic states, in x2c-TZVPPall (quadruple zeta from K on) with added diffuse functions, and with no counterpoise correction. Open shells are unrestricted, and so is a singlet where that lowers it. Each species has the spin that is lowest in ωB97M-V, which is the main method. ωB97M(2) is a double hybrid.", "CCSD(T)": "On restricted Hartree–Fock orbitals, in x2c-TZVPPall, plus MP2's change on going to x2c-QZVPPall with added diffuse functions. Hf to Hg instead have cc-pwCVTZ-PP and cc-pwCVQZ-PP, with core potentials. The valence is correlated, with any shells just under it, and the rest is frozen. It isn't extrapolated to a complete basis.", "ωB97M-V in PySCF": "A repeat in a second code, PySCF, on the same structures, in def2-TZVPPD, which has core potentials beyond Kr and otherwise no relativity.", "thermal_terms": "An ideal gas at 1 bar, of rigid rotors with PBE0-D3(BJ)'s unscaled harmonic vibrations. The entropy of modes under about 100 cm⁻¹ is damped by Grimme's formula. Only one conformer counts, so entropies and free energies of floppy molecules are rough. All the methods share these terms, and the spin–orbit shift.", "charges_and_bond_orders": "Intrinsic charges and spin populations come from our DFT code's own form of intrinsic atomic orbitals, and bond orders are Wiberg–Mayer indices in similar orbitals.", "spin_orbit_coupling": "Its shift is that of self-consistent two-component PBE0, in a triple-zeta basis with spin–orbit core potentials on heavy atoms. A light degenerate radical has its first-order lowering instead, and a free F, Cl or Br atom has its hydride's shift plus that lowering (an atom's from our DFT code's built-in PBE atom)."}, "check_against_measurements": "On 25 measured binding enthalpies of neutral ligands (mostly CO on transition metals, and amines and ethers on group 13), ωB97M-V is off by a mean of 13 kJ/mol (12%), and misses the marks that were set beforehand. Its changes between like molecules are 52% off, and 23 of the 27 clear ones have the right sign. The other methods' mean errors are PBE0-D3(BJ) 14% (a miss), r²SCAN-D4 17% (a miss), ωB97M(2) 27% (a miss), CCSD(T) 9.9% on 18. CCSD(T)'s leaves out 2 cases with a free Cu atom or opposed spins, withheld by a rule made after this check showed that such values can be far off.", "check_of_the_search": "Of 139 random reactions that were searched again, with 2.5 times the effort and other random starts, 0 of 263 species and 2 of 32 saddles came out over 4 kJ/mol lower. The largest fall in a barrier was 41 kJ/mol (13%). The reaction enthalpies moved by a mean of 0.1 kJ/mol (0.04%). That leaves out 1 whose repeat hadn't ended.", "products_less_reactants": {"enthalpy_at_298_K_kJ_per_mol": {"ωB97M-V": 61.1, "PBE0-D3(BJ)": 59.5, "r²SCAN-D4": 62.7, "ωB97M(2)": 62.1, "CCSD(T)": 61.3, "ωB97M-V in PySCF": 61.1}, "agreement": "The 6 values agree on its sign. They span 3 kJ/mol, or 5% of ωB97M-V's.", "its_parts_kJ_per_mol": {"ωB97M-V electronic energy": 68.2, "spin–orbit shift": -0.2, "PBE0-D3(BJ) zero-point energy": -8.7, "heating to 298 K": 1.8}, "PBE0-D3(BJ)_entropy_at_298_K_J_per_mol_K": 135, "ωB97M-V_Gibbs_energy_at_1_bar_kJ_per_mol": {"298 K": 21, "500 K": -8, "700 K": -35}, "D3(BJ)_dispersion's_part_of_PBE0's_value_kJ_per_mol": 8.2}, "the_broken_bond_in_PBE0-D3(BJ)": {"ligand": "NH3", "distances_Å": {"In–N": 2.433}, "bond_order": 0.32, "relaxed_force_constant_N_per_m": 53, "ligand's_intrinsic_charge_e": 0.19, "ligand's_Bader_charge_e": 0.09, "electronic_energy_to_part_the_unrelaxed_fragments_kJ_per_mol": 73, "their_relaxation_afterwards_kJ_per_mol": {"the rest": -6, "the ligand": 0}}, "ceilings_on_the_rate": {"method": "A rough ceiling, as no path was searched: the equilibrium constant, times the rate at which the two products would rejoin if every collision of hard spheres 5 Å across did so, and at most kT/h. A barrier to rejoining, a change of spin or the need to line up makes the real rate lower, perhaps by powers of ten. It's the forward rate alone, in the high-pressure limit, so a small molecule at a reactor's pressure can be far slower, and a surface far faster. The rates aren't checked against measurements, and an error of 10 kJ/mol changes one 8-fold at 300 °C. The methods share their entropies, whose error can be tenfold too, and isn't in the spread.", "200 °C": {"log10_of_the_rate_per_s": {"ωB97M-V": 10.4, "PBE0-D3(BJ)": 10.6, "r²SCAN-D4": 10.2, "ωB97M(2)": 10.3, "CCSD(T)": 10.4}, "spread_across_methods_in_powers_of_ten": 0.3, "in_ωB97M-V": {"set_by": "the products' parting", "ΔH_kJ_per_mol": 59, "log10_of_the_prefactor_of_exp(−ΔH/RT)_per_s": 16.9}}, "300 °C": {"log10_of_the_rate_per_s": {"ωB97M-V": 11.6, "PBE0-D3(BJ)": 11.7, "r²SCAN-D4": 11.4, "ωB97M(2)": 11.5, "CCSD(T)": 11.5}, "spread_across_methods_in_powers_of_ten": 0.3, "in_ωB97M-V": {"set_by": "the products' parting", "ΔH_kJ_per_mol": 58, "log10_of_the_prefactor_of_exp(−ΔH/RT)_per_s": 16.8}}, "400 °C": {"log10_of_the_rate_per_s": {"ωB97M-V": 12.4, "PBE0-D3(BJ)": 12.5, "r²SCAN-D4": 12.2, "ωB97M(2)": 12.3, "CCSD(T)": 12.3}, "spread_across_methods_in_powers_of_ten": 0.2, "in_ωB97M-V": {"set_by": "the products' parting", "ΔH_kJ_per_mol": 56, "log10_of_the_prefactor_of_exp(−ΔH/RT)_per_s": 16.7}}}, "species": [{"species": "InMe3(NH3)", "name": "amminetrimethylindium", "formula": "C3H12InN", "spin": "singlet", "starts_relaxed": {"by the learned potential": 32, "by DFT, until clearly higher": 2}, "in_PBE0-D3(BJ)": {"bonds_to_the_centre": [{"ligand": "Me", "count": 3, "distances_Å": {"In–C": 2.178}, "bond_order": 0.82, "relaxed_force_constant_N_per_m": 177, "ligand's_intrinsic_charge_e": -0.37}, {"ligand": "NH3", "count": 1, "distances_Å": {"In–N": 2.433}, "bond_order": 0.32, "relaxed_force_constant_N_per_m": 53, "ligand's_intrinsic_charge_e": 0.19}], "angles_degrees": {"C–In–C": [119], "C–In–N": [96]}, "centre's_charge_e": {"intrinsic": 0.93, "Bader": 1.29}, "dipole_moment_D": 4.11, "highest_filled_level_eV": -6.45, "orbital_gap_eV": 5.65, "zero_point_energy_kJ_per_mol": 375.6, "entropy_at_298_K_J_per_mol_K": 437, "strongest_harmonic_infrared_bands_[cm⁻¹,km/mol]": [[495, 126], [714, 120], [1138, 179], [3039, 91], [3126, 122]], "atoms_Å": "In 0.000 0.000 0.000; C -2.058 -0.703 -0.125; H -2.202 -1.584 0.504; H -2.319 -0.982 -1.148; H -2.761 0.061 0.217; C 0.608 1.181 1.726; H -0.170 1.892 2.013; H 1.528 1.734 1.524; H 0.796 0.536 2.587; C 1.531 -0.992 -1.191; H 1.858 -1.915 -0.707; H 1.151 -1.258 -2.180; H 2.411 -0.357 -1.316; N -0.285 1.893 -1.501; H 0.215 2.704 -1.159; H 0.067 1.676 -2.425; H -1.262 2.144 -1.590"}}, {"species": "InMe3", "name": "trimethylindium (TMIn)", "formula": "C3H9In", "spin": "singlet", "starts_relaxed": {"by the learned potential": 16, "by DFT, until clearly higher": 1}, "in_PBE0-D3(BJ)": {"bonds_to_the_centre": [{"ligand": "Me", "count": 3, "distances_Å": {"In–C": 2.163}, "bond_order": 0.84, "relaxed_force_constant_N_per_m": 185, "ligand's_intrinsic_charge_e": -0.34}], "angles_degrees": {"C–In–C": [119, 120, 121]}, "centre's_charge_e": {"intrinsic": 1.01, "Bader": 1.24}, "dipole_moment_D": 0.01, "highest_filled_level_eV": -7.01, "orbital_gap_eV": 6.14, "zero_point_energy_kJ_per_mol": 276.3, "entropy_at_298_K_J_per_mol_K": 379, "strongest_harmonic_infrared_bands_[cm⁻¹,km/mol]": [[504, 98], [710, 58], [732, 129], [3048, 50], [3151, 37]], "atoms_Å": "In 0.000 0.000 0.000; C -2.082 -0.588 -0.001; H -2.201 -1.500 0.588; H -2.418 -0.807 -1.016; H -2.722 0.183 0.427; C 0.680 1.683 1.179; H -0.148 2.204 1.658; H 1.224 2.389 0.549; H 1.369 1.337 1.953; C 1.444 -1.121 -1.160; H 2.089 -1.691 -0.488; H 0.962 -1.818 -1.846; H 2.083 -0.446 -1.732"}}, {"species": "NH3", "name": "ammonia", "formula": "H3N", "smiles": "N", "spin": "singlet"}], "run_times": ["search over shapes, conformers and spins, with the learned potential OrbMol-v2, 3 runs (4 to 17 atoms): 11 to 94 s each on 4 vCPUs (AMD EPYC).", "PBE0-D3(BJ) relaxations and vibrations, in our DFT code (17 atoms): 76 s on 8 vCPUs (AMD EPYC).", "single points in four functionals, with PBE0's charges and bond orders, in our DFT code (17 atoms): 62 s on 8 vCPUs (AMD EPYC).", "PBE0-D3(BJ) relaxations and vibrations, in our DFT code, 2 runs (4 to 13 atoms): 7 to 58 s each on 4 vCPUs (AMD EPYC).", "single points in four functionals, with PBE0's charges and bond orders, in our DFT code, 2 runs (4 to 13 atoms): 15 to 92 s each on 4 vCPUs (AMD EPYC).", "PBE0 single points without and with spin–orbit coupling, in our DFT code, 3 runs (4 to 17 atoms): 3 to 7 s each on 4 vCPUs (AMD EPYC).", "CCSD(T) in a triple-zeta basis, and MP2 in a quadruple-zeta one, in our DFT code, 2 runs (13 to 17 atoms): 23 to 64 s each on 16 vCPUs (AMD EPYC).", "CCSD(T) in a triple-zeta basis, and MP2 in a quadruple-zeta one, in our DFT code (4 atoms): 3 s on 4 vCPUs (AMD EPYC).", "PBE0-D3(BJ) single points of the two unrelaxed fragments, in our DFT code (13 atoms): 6 s on 4 vCPUs (AMD EPYC)."]}